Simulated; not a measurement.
{"formula": "CaPd4InSn2", "space_group": "R-3m", "property": "plasma frequency and Fermi velocity", "method": {"name": "r²SCAN", "program": "The DFT code and BoltzTraP2 26.3.1", "known_error": "In our tests on 28 metals, its plasma frequencies missed the measured ones by 13% in the median and were mostly too high, most of all in the magnets Fe and FeSn, at 1.7 and 2.6 times the measured."}, "notes": ["BoltzTraP2 interpolated the bands from 144 irreducible k-points. The sums over the Fermi surface are at 300 K, without spin–orbit coupling. The plasma frequency is Drude's, unscreened. All electrons are taken to have one mean free path λ, which isn't calculated. Correlations that make electrons heavier are left out."], "structure": {"cell": {"a": 4.677, "c": 23.615}, "sites": [["Ca", "3a", 0, 0, 0], ["Pd", "6c", 0, 0, 0.131], ["Pd", "6c", 0, 0, 0.3874], ["In", "3b", 0, 0, 0.5], ["Sn", "6c", 0, 0, 0.2527]], "relaxed_in": "r²SCAN", "starting_structure": "a calculated one from the Alexandria database"}, "values": {"plasma_frequency_eV": 5.94, "rms_fermi_velocity_1e5_m_per_s": 8.76, "resistivity_times_mean_free_path_1e-16_ohm_m2": 12.3, "lowest_plasma_frequency_eV": 5.2, "highest_plasma_frequency_eV": 6.27, "resistivity_times_mean_free_path_along_best_axis_1e-16_ohm_m2": 11.0, "resistivity_times_mean_free_path_along_worst_axis_1e-16_ohm_m2": 16.3}, "ground_state": {"method": "r²SCAN", "program": "dft", "energy_above_hull_meV_per_atom": 69, "magnetic_order": "none"}, "notes_on_the_results": {"notes": ["The plasma frequency is 6.27 eV in the ab plane and 5.20 along c, with a root mean square of 5.94. On their own k-mesh, these sums have 0.33 states per eV and atom at the Fermi level.", "The resistivity times λ is 11.0 × 10⁻¹⁶ Ω m² in the ab plane and 16.3 along c, with a harmonic mean of 12.3."]}, "run_times": {"this_property": ["r²SCAN single point with band energies, 2 runs (8 atoms, 338 k-points): 16 s (bands at 58 k-points) and 25 s (bands at 144 k-points) on 4 vCPUs (AMD EPYC).", "r²SCAN single point with band energies (8 atoms, 338 k-points, bands at 320 k-points): 16 s on 16 vCPUs (AMD EPYC).", "BoltzTraP2, band interpolation and Boltzmann transport, 2 runs (8 atoms, 5 bands): 9 s (58 irreducible k-points) and 13 s (144 irreducible k-points) on 4 vCPUs (AMD EPYC).", "Together these used 8.5 vCPU-minutes."]}}